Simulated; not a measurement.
{"formula": "FeSbS", "space_group": "P2_1/c", "property": "point defect", "of": {"defect": "Cl on S's site"}, "method": {"name": "r²SCAN supercell at one k-point, searched from several starting structures in PBEsol, corrected for its size, and set against HSE06's band edges", "program": "VASP 6.6.1, with our DFT code for the band edges and the permittivity, and pydefect 0.10.1 for the correction", "known_error": "Twenty donors' levels were 0.15 eV from measured ones on average, but the seven deeper than 0.1 eV were 0.4 off and the worst 1.4; formation energies were 0.5 eV off for Schottky and Frenkel pairs, nearly all in halides, and a like calculation of neutral oxygen vacancies was 0.8 eV off."}, "notes": ["Charges from +1 to −1 were calculated, in a supercell of 72 atoms whose images lie 11.2 Å apart. There, at one mean-value k-point, away from Γ, VASP relaxed eleven defect structures with PBEsol, and then, with r²SCAN, the best at each charge that the defect held. A relaxation stops, often at its first step in the second functional, once it is predicted to gain under 4 meV more in the first or 8 meV in the second, and that gain is counted. One that runs out of steps may have up to 50 meV left. The size correction (after Kumagai and Oba) uses a static permittivity of 33 to 35 by axis."], "caution": "Some of these results are doubtful; see the notes after them.", "values": {"host_band_gap_eV": 1.31, "stable_charges": [1, 0, -1], "transition_levels": [{"charges": "+1/0", "above_valence_band_eV": 0.64, "below_conduction_band_eV": 0.67}, {"charges": "0/-1", "above_valence_band_eV": 1.29, "below_conduction_band_eV": 0.02}], "formation_energy_with_fermi_level_at_valence_band_top_eV": {"+1": 0.91, "0": 1.56, "-1": 2.85}, "formation_energy_with_fermi_level_in_mid_gap_eV": 1.56, "growth_for_these_energies": {"favours_the_defect": "most", "chemical_potentials_from_elements_at_0_K_eV": {"Cl": -1.65, "S": -1.1}, "in_equilibrium_with": ["the phases into which the crystal would decompose, in its place", "elemental Fe", "solid FeS from the Materials Project", "solid FeCl₂ from the Materials Project"]}, "unpaired_electrons": {"+1": 0, "0": 1, "-1": 0}, "capture_of_a_carrier": {"charge_before": 1, "captures": "electron", "zero_phonon_line_eV": 0.67, "relaxation_energy_eV": 0.17, "mean_phonon_energy_meV": 35, "huang_rhys_factor": 4.8, "classical_barrier_to_nonradiative_capture_eV": 0.37, "emission_peak_if_radiative_eV": 0.5, "emission_width_at_300_K_eV": 0.24}}, "structure": {"cell": {"a": 6.018, "b": 5.908, "c": 5.996, "beta": 112.19}, "sites": [["Fe", "4e", 0.1986, 0.0169, 0.1972], ["Sb", "4e", 0.3527, 0.6319, 0.1305], ["S", "4e", 0.1415, 0.137, 0.8288]], "relaxed_in": "r²SCAN", "starting_structure": "a measured one from the Crystallography Open Database"}, "ground_state": {"method": "r²SCAN", "program": "our DFT code", "energy_above_hull_meV_per_atom": 114, "magnetic_order": "none"}, "notes_on_the_results": {"notes": ["Aligned by the mean electrostatic potential, HSE06's valence-band top lies 0.38 eV below r²SCAN's, and its conduction-band bottom 0.11 eV above r²SCAN's, whose gap is 0.83 eV with the supercell's settings. These values leave out spin–orbit coupling, which hardly changes the ground state's gap. Unless it is said below, a deep level stays put while those edges move, so its depth changes by that edge's shift.", "At a charge of +1, it has 3 Fe at 2.22 to 2.31 Å and 1 Sb at 2.76 Å, where S had 3 Fe at 2.19 to 2.26 Å and 1 Sb at 2.59 Å. At a charge of 0, with one unpaired electron and 60% of the atoms' spin on two Fe, it has 3 Fe at 2.28 to 2.34 Å and 1 Sb at 2.72 Å, where S had 3 Fe at 2.19 to 2.26 Å and 1 Sb at 2.59 Å. At a charge of −1, it has 3 Fe at 2.33 to 2.40 Å and 1 Sb at 2.72 Å, where S had 3 Fe at 2.19 to 2.26 Å and 1 Sb at 2.59 Å.", "These energies put the crystal 114 meV per atom above its competing phases of other formulas, so it is taken as level with them, which narrows the chemical potentials' range or fixes them.", "At a charge of +1 the defect can capture an electron from the conduction-band bottom, which frees 0.67 eV. The atoms then move, by 1.1 amu^½ Å in mass-weighted distance, and give 0.17 eV to phonons, so the emission peaks at 0.50 eV. Of that relaxation, 0.02 eV is the correction for the cell's size, mostly for the ions' polarisation beyond it. The motion and its forces are only those within the cell. By the forces that set off that motion, the phonons' mean energy is 35 meV, and so the Huang–Rhys factor is 4.8. That makes the band 0.18 eV wide at half its height in the cold, and 0.24 eV at 300 K. The two states' parabolas cross 0.37 eV up, which is the classical barrier to capture without light. Any error in HSE06's gap passes into these energies. Stiff modes rule the phonons' mean energy, so the Huang–Rhys factor is a lower bound. In our tests in GaN, this method's emission peaks were 0.15 to 0.9 eV too low.", "Cl₂ is taken as no richer than at 1000 K and 1 bar, and all else is at 0 K. No growth is in equilibrium with so unstable a crystal. Its own atoms' chemical potentials are on average 0.11 eV higher than those that are used, and one element's may be many times that, which would shift the formation energies, but not the levels.", "The level (0/−1) lies inside r²SCAN's own conduction band, and would leave the gap if it moved with that edge to HSE06's. The level (0/−1) lies so near the conduction-band bottom that the charge −1 may not be stable. Only the nearest neighbours are listed, so longer bonds may be left out. HSE06 may make the gap of a non-magnetic compound of Fe far too wide, as it does pyrite's by over 1 eV, so levels may lie nearer one edge or both than is given. The edges' error also passes into the formation energies of charged states, and of those with a shallow or localised carrier.", "The remaining notes are on the crystal's structure and ground state.", "Without spin–orbit coupling, a narrow gap in r²SCAN of a compound of Sb, Te, Hg or Tl can be too wide as well as too narrow."]}, "run_times": {"this_property": ["Our DFT code, r²SCAN single point (12 atoms, 48 k-points): 9 s on 4 vCPUs (AMD EPYC).", "Our DFT code, HSE06 single point with band energies (12 atoms, 80 k-points, bands at 4 k-points): 2.6 min on 16 vCPUs (AMD EPYC).", "Our DFT code, HSE06 single point (12 atoms, 80 k-points): 82 s on 16 vCPUs (AMD EPYC).", "Our DFT code, r²SCAN single point with band energies (12 atoms, 96 k-points, bands at 4 k-points): 12 s on 4 vCPUs (AMD EPYC).", "Our DFT code, r²SCAN DFPT Γ-point phonons, permittivity and Born charges with their ground state (12 atoms, 120 k-points, further k-points of its own for the field's response): 58 s on 16 vCPUs (AMD EPYC).", "pydefect, finite-size charge corrections, 11 runs: 2 to 4 s each on 4 vCPUs, summing to 33 s.", "Its runs, timed or not, include those on the perfect crystal, and any on an element, but not those behind its hull of competing phases."]}}